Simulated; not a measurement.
{"formula": "SrMg3Ag2", "space_group": "P6/mmm", "property": "orbital make-up of the electronic states", "method": {"name": "r²SCAN, with Löwdin's projections of the states", "program": "our DFT code", "known_error": "In our tests on 61 crystals, our DFT code and VASP agreed within 0.05 eV on a centre and 1 point on a share nine times in ten, but another choice of orbitals often changes a share by 10 to 60% of itself, and typically moves a centre by 0.1 eV, or by 0.3 for an early metal's d and 0.7 for a metal's p."}, "notes": ["Our DFT code projects the states on free atoms' orbitals, made orthogonal by Löwdin's method, and our own script averages over energy, so counts and shares are approximate.", "A shell's centre is the mean energy of the middle 80% of its filled states, over all its element's atoms, and its marks are the means around their 10% and 90% points. Its count includes its share of the bonds, so a formally empty shell has one too.", "Energies are from the Fermi level, and states are counted down to −12 eV. A shell may have gaps between its marks, so its centre is a mean and needn't be a level. Weight in a distant band can pull a mark far out, and the centre too.", "Densities of states are of both spins, and are converged to about 5%, except beside narrow peaks and in dips. Those at the Fermi level are averaged over about 0.1 eV, so beside a steep edge they take in its tail.", "The empty d shell of Sr is projected on for the shares, and not for the counts.", "The d shell of Sr is wide enough to take in part of the neighbours' states, so its weight at the Fermi level can be too high."], "caution": "Some of these results are doubtful; see the notes after them.", "values": {"filled_shells": {"Ag 4d": {"electrons_per_atom": 9.9, "centre_eV": -5.22, "lower_mark_eV": -5.6, "upper_mark_eV": -4.8}}, "states_at_the_fermi_level_per_eV_per_atom": 0.44, "mean_states_per_eV_per_atom_in_ranges_from_the_fermi_level": {"−1.5 to 0 eV": 0.4, "−0.3 to 0 eV": 0.52, "0 to 0.3 eV": 0.45, "0 to 1.5 eV": 0.45}, "shares_at_the_fermi_level_percent": {"Sr 4d": 28, "Ag 4d": 2, "the rest": 71}, "states_at_the_fermi_level_per_eV_per_atom_of_its_element": {"Sr 4d": 0.72, "Ag 4d": 0.026}}, "structure": {"cell": {"a": 10.433, "c": 4.612}, "sites": [["Sr", "1a", 0, 0, 0], ["Sr", "2d", "1/3", "2/3", 0.5], ["Mg", "3f", 0.5, 0, 0], ["Mg", "6k", 0.2999, 0, 0.5], ["Ag", "6l", 0.185, 0.37, 0]], "relaxed_in": "r²SCAN", "starting_structure": "a calculated one from the Alexandria database"}, "ground_state": {"method": "r²SCAN", "program": "our DFT code", "energy_above_hull_meV_per_atom": 0, "magnetic_order": "none"}, "notes_on_the_results": {"notes": ["Within 1.5 eV of the Fermi level the density of states, per eV and atom and averaged over about 0.1 eV, is highest (0.54) at −0.20 eV. Within 1.5 eV of the Fermi level it is lowest (0.32) at −1.20 eV.", "The rest of the states lies in shells that aren't named, such as most elements' outer s, or in no orbital, as between the atoms. At the Fermi level it is so large that the named shells are a poor description. Most metals' empty p shells aren't projected on, so their neighbours' counts and shares take in part of that weight."]}, "run_times": {"this_property": ["Our DFT code, r²SCAN single point with density of states, 2 runs (18 atoms, 128 k-points, 896-point k-mesh for the density of states): 32 to 33 s each on 16 vCPUs (AMD EPYC).", "Of these, the runs added for the analysis of the shells (methods run: r²SCAN) used 8.8 vCPU-minutes.", "Of these, the runs added for the analysis of the Fermi level (methods run: r²SCAN) used 8.5 vCPU-minutes.", "A calculation may also rest on runs that weren't added for it."]}}